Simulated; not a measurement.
{"material": "HfC on AlGaAs₂(001)", "family": "semiconductors under one contact", "design": {"semiconductor": "AlGaAs2", "face": "(001)", "contact": "HfC"}, "name": "HfC on AlGaAs₂(001)", "semiconductor": "AlGaAs2", "semiconductor_face": "(001)", "contact": "HfC", "contact_structure": "rock salt", "contact_space_group": "Fm-3m", "spin": "none, so any magnetic order is left out", "terminating_element": null, "segregated_element": null, "method": "Periodic cells of alternating semiconductor and contact, each with two interfaces and its own orientation of the contact, which takes the strain. The learned potential PET-MAD chose each cell's endings and arrangement. Our DFT code then relaxed all but the semiconductor's middle in r²SCAN (PAW, 480 eV). A barrier joins r²SCAN's Fermi level to the bulk's HSE06 band edges through the electrostatic potential in that middle, with spin–orbit coupling in the valence edge. It and the interface energy are means of the cell's two interfaces. The interface energy is against the bulk semiconductor and the strained contact, whose strain energy is the learned potential's, at the chemical potentials given, which are in the middle of any range that is left free, and against the pure element for any added atoms. That with no reservoir has each cell at the potentials that favour it least, of those that the two crystals allow with the difference between the two mixed elements held as given. A relaxation has settled once its forces are under 0.12 eV/Å and the next step promises under 0.03 eV, or once they are under 0.35 eV/Å and two steps have gained under 0.03 eV.", "check_against_measurements": {"summary": "The calculated electron barriers were compared with 84 published values, for cleanly laid metals and a few silicides on 16 semiconductors, and their difference between two semiconductors under one contact was 0.42 eV off (root mean square), or 0.38 eV without two partly finished cases. Diamond, SiC, GaN and ZnO were then set aside, as their barriers had been 0.6 to 1.2 eV off in separate checks of changing the contact, and on the other eleven it was 0.30 eV off, against 0.58 eV for predicting none, with barriers that were 0.16 eV too low on average, and nearly 0.4 eV on ZnS, ZnTe and CdTe. The difference between two contacts on one III–V crystal was worse than predicting none, and so was that between two nitrides or other such compounds on Si or Ge. On Ge, counting a later comparison, six of the seven contacts that were calculated under 0.35 eV measure 0.49 to 0.60. The ordered alloys, InAs, GaSb, AlSb, AlP, BP, BAs, BeTe, CdSe, the polar faces of CdS, compound contacts on any of these but Si and Ge, hole barriers, interface energies and the effect of changing the face are unchecked.", "properties": {"electron barrier": {"bar": "missed, with an error in a change of 0.42 eV, against a bar of 0.40 and 1.50 for predicting no change, once two partly finished cases are counted", "least_change_taken_as_resolved": "0.45 eV"}}, "failed": {"a barrier's change between two contacts on one III–V crystal": "an error in a change of 0.22 eV, against a bar of 0.40 and 0.17 for predicting no change", "a barrier's change between two nitrides or other such compounds on Si or Ge": "an error in a change of 0.36 eV, against a bar of 0.40 and 0.26 for predicting no change"}}, "notes": ["arsenic's chemical potential is against its layers as r²SCAN relaxed them, which lie much further apart than in grey arsenic", "every interface is clean and at 0 K; the search lets the outer 3 to 4 Å of each crystal mix, which for a reactive metal can take up most or all of the contact, as that may be only 11 Å thick", "the search is short and can miss the lowest arrangement, and the barriers have no image lowering or band bending", "the k-mesh is shifted to leave out the zone's centre, so states at a band's very edge aren't sampled; a negative barrier means that the Fermi level lies in the band, and its size is rough", "VASP supplied the band edges' small steps from the k-mesh to the true extrema, and the spin–orbit shift", "the two mixed elements' chemical potentials differ as the energies of formation of AlAs and GaAs do, or as nearly as the contact allows", "AlGaAs₂ is an ordered crystal, which stands for the alloy with equal parts", "a parent compound's calculated gap is 0.2 to 0.4 eV too narrow, so this crystal's is probably narrower than the real alloy's"], "caution": "Some of these results are doubtful; see the notes after them.", "electron_barrier_eV": 0.55, "hole_barrier_eV": 1.19, "hse06_band_gap_eV": 1.74, "interface_energy_J_per_m2": 0.74, "interface_energy_with_no_reservoir_J_per_m2": 1.89, "values_are": "means over the cells", "cells_without_a_result": 0, "barrier_standard_error_eV": 0.1, "barrier_standard_error_is": "from the 0.14 eV by which such a contact's cells usually scatter", "chemical_potentials_against_the_elements_eV": {"Al": -0.79, "Ga": -0.45, "As": -0.45, "Hf": -1.14, "C": -1.14}, "cells": [{"contact_face": "(111)", "contact_strains_percent": [3.8, -0.1], "area_angstrom2": 48.4, "formula": "C25Al12As27Ga13Hf30", "electron_barrier_eV": 0.55, "hole_barrier_eV": 1.19, "interface_energy_J_per_m2": 0.6, "rough_electron_barriers_at_the_semiconductors_upper_and_lower_faces_from_the_field_in_its_middle_eV": [0.49, 0.6], "k_mesh": [6, 4, 1], "largest_force_eV_per_angstrom": 0.08, "relaxation_settled": true, "thickest_mixed_layer_angstrom": 0.0, "contact_atoms": 55, "contact_atoms_over_3.6_angstrom_from_the_semiconductors": 40, "structure_from_the_learned_potential": {"lattice_angstrom": [[4.015, 4.015, 0.0], [-8.029, 4.015, 0.0], [-0.964, -2.536, 39.67]], "species": ["Hf", "Hf", "Hf", "Hf", "Hf", "C", "C", "C", "C", "C", "Hf", "Hf", "Hf", "Hf", "Hf", "As", "As", "As", "Al", "Al", "Al", "As", "As", "As", "Ga", "Ga", "Ga", "As", "As", "As", "Al", "Al", "Al", "As", "As", "As", "Ga", "Ga", "Ga", "As", "As", "As", "Al", "Al", "Al", "As", "As", "As", "Ga", "Ga", "Ga", "As", "As", "As", "Al", "Al", "Al", "As", "As", "As", "Ga", "Ga", "Ga", "Ga", "As", "As", "As", "Hf", "Hf", "Hf", "Hf", "Hf", "C", "C", "C", "C", "C", "Hf", "Hf", "Hf", "Hf", "Hf", "C", "C", "C", "C", "C", "Hf", "Hf", "Hf", "Hf", "Hf", "C", "C", "C", "C", "C", "Hf", "Hf", "Hf", "Hf", "Hf", "C", "C", "C", "C", "C"], "cartesian_positions_angstrom": [[-0.251, 5.792, -15.996], [-3.459, 5.001, -15.981], [-1.043, 2.577, -15.979], [-6.652, 4.193, -15.972], [2.169, 3.399, -15.97], [-1.605, 4.447, -14.608], [-4.809, 3.683, -14.532], [-2.355, 1.243, -14.511], [0.847, 2.069, -14.474], [-3.957, 6.869, -14.478], [-2.935, 3.128, -13.472], [0.262, 3.955, -13.398], [-2.076, 6.3, -13.381], [-5.354, 5.538, -13.377], [-0.473, 0.656, -13.374], [-6.316, 4.057, -11.356], [-1.749, 4.126, -11.354], [1.989, 3.878, -11.341], [-1.971, 2.016, -10.006], [-2.018, 6.065, -9.896], [-6.034, 5.988, -9.841], [-3.981, 2.052, -8.569], [-0.032, 2.004, -8.505], [-4.009, 5.998, -8.493], [-0.002, 4.042, -7.121], [-4.028, 8.026, -7.077], [-3.992, 4.005, -7.066], [-6.019, 4.011, -5.677], [1.992, 4.015, -5.677], [-1.986, 4.019, -5.669], [-2.007, 6.022, -4.256], [2.007, 2.007, -4.256], [-2.007, 2.007, -4.256], [0.0, 6.022, -2.844], [-4.015, 6.022, -2.844], [0.0, 2.007, -2.844], [-4.015, 4.015, -1.422], [0.0, 0.0, -1.422], [0.0, 4.015, -1.422], [-6.022, 4.015, 0.0], [2.007, 4.015, 0.0], [-2.007, 4.015, 0.0], [-2.007, 6.022, 1.411], [2.007, 2.007, 1.411], [-2.007, 2.007, 1.411], [0.0, 6.022, 2.822], [-4.015, 6.022, 2.822], [0.0, 2.007, 2.822], [-4.015, 4.015, 4.245], [0.0, 0.0, 4.245], [0.0, 4.015, 4.245], [-5.999, 3.964, 5.674], [2.005, 4.011, 5.697], [-2.028, 4.064, 5.679], [-2.118, 2.059, 7.041], [-5.932, 5.962, 7.046], [-2.013, 6.026, 7.17], [-0.013, 1.956, 8.197], [-4.063, 2.052, 8.63], [-3.977, 5.945, 8.639], [0.129, 3.843, 9.605], [-0.12, 0.093, 9.684], [-4.185, 2.694, 11.031], [-3.63, 5.395, 11.041], [1.974, 4.147, 11.224], [-1.623, 3.552, 11.224], [-6.515, 4.78, 11.305], [0.7, 2.739, 13.192], [-4.114, 7.571, 13.213], [-2.503, 1.952, 13.256], [-1.709, 5.186, 13.306], [-4.937, 4.342, 13.324], [-0.646, 1.397, 14.364], [-5.484, 6.229, 14.381], [0.154, 4.607, 14.382], [-3.041, 3.822, 14.424], [-2.274, 7.036, 14.432], [2.029, 4.081, 15.822], [-6.81, 4.894, 15.836], [-1.173, 3.288, 15.835], [-3.587, 5.706, 15.855], [-4.381, 2.488, 15.863], [0.686, 2.745, 17.096], [-4.137, 7.564, 17.099], [-1.721, 5.152, 17.104], [-2.524, 1.938, 17.096], [-4.936, 4.349, 17.104], [-3.057, 3.817, 18.46], [0.153, 4.616, 18.453], [-5.47, 6.223, 18.455], [-2.255, 7.029, 18.46], [-0.654, 1.405, 18.452], [-1.193, 3.273, 19.767], [2.018, 4.077, 19.769], [-3.602, 5.684, 19.77], [-4.404, 2.472, 19.77], [-6.814, 4.88, 19.769], [-4.943, 4.345, 21.084], [-1.73, 5.145, 21.079], [0.676, 2.735, 21.079], [-4.139, 7.553, 21.084], [-2.537, 1.928, 21.078], [-3.073, 3.809, 22.436], [0.138, 4.604, 22.432], [-5.478, 6.208, 22.445], [-2.274, 7.022, 22.442], [-0.657, 1.393, 22.441]]}, "structure_relaxed_in_r2scan": {"lattice_angstrom": [[4.015, 4.015, 0.0], [-8.029, 4.015, 0.0], [-0.967, -2.511, 39.641]], "species": ["Hf", "Hf", "Hf", "Hf", "Hf", "C", "C", "C", "C", "C", "Hf", "Hf", "Hf", "Hf", "Hf", "As", "As", "As", "Al", "Al", "Al", "As", "As", "As", "Ga", "Ga", "Ga", "As", "As", "As", "Al", "Al", "Al", "As", "As", "As", "Ga", "Ga", "Ga", "As", "As", "As", "Al", "Al", "Al", "As", "As", "As", "Ga", "Ga", "Ga", "As", "As", "As", "Al", "Al", "Al", "As", "As", "As", "Ga", "Ga", "Ga", "Ga", "As", "As", "As", "Hf", "Hf", "Hf", "Hf", "Hf", "C", "C", "C", "C", "C", "Hf", "Hf", "Hf", "Hf", "Hf", "C", "C", "C", "C", "C", "Hf", "Hf", "Hf", "Hf", "Hf", "C", "C", "C", "C", "C", "Hf", "Hf", "Hf", "Hf", "Hf", "C", "C", "C", "C", "C"], "cartesian_positions_angstrom": [[-0.234, 5.787, -15.97], [-3.433, 4.971, -15.965], [-1.038, 2.576, -15.972], [-6.636, 4.17, -15.96], [2.172, 3.384, -15.964], [-1.603, 4.425, -14.583], [-4.785, 3.662, -14.519], [-2.347, 1.22, -14.515], [0.894, 2.064, -14.439], [-3.934, 6.884, -14.427], [-2.909, 3.103, -13.444], [0.275, 3.961, -13.378], [-2.036, 6.277, -13.352], [-5.334, 5.512, -13.364], [-0.469, 0.664, -13.365], [-6.33, 4.069, -11.332], [-1.757, 4.138, -11.323], [2.009, 3.882, -11.317], [-2.006, 2.023, -10.038], [-2.023, 6.087, -9.906], [-6.036, 5.983, -9.844], [-3.991, 2.054, -8.553], [-0.05, 2.01, -8.513], [-4.011, 6.004, -8.477], [-0.013, 4.04, -7.13], [-4.034, 8.036, -7.086], [-3.995, 4.006, -7.069], [-6.026, 4.014, -5.672], [1.986, 4.016, -5.674], [-1.991, 4.019, -5.66], [-2.007, 6.022, -4.256], [2.007, 2.007, -4.256], [-2.007, 2.007, -4.256], [0.0, 6.022, -2.844], [-4.015, 6.022, -2.844], [0.0, 2.007, -2.844], [-4.015, 4.015, -1.422], [0.0, 0.0, -1.422], [0.0, 4.015, -1.422], [-6.022, 4.015, 0.0], [2.007, 4.015, 0.0], [-2.007, 4.015, 0.0], [-2.007, 6.022, 1.411], [2.007, 2.007, 1.411], [-2.007, 2.007, 1.411], [0.0, 6.022, 2.822], [-4.015, 6.022, 2.822], [0.0, 2.007, 2.822], [-4.015, 4.015, 4.245], [0.0, 0.0, 4.245], [0.0, 4.015, 4.245], [-5.998, 3.953, 5.663], [2.004, 4.005, 5.68], [-2.027, 4.064, 5.669], [-2.125, 2.052, 7.043], [-5.924, 5.954, 7.042], [-2.008, 6.018, 7.191], [-0.01, 1.937, 8.172], [-4.043, 2.029, 8.635], [-3.988, 5.945, 8.632], [0.15, 3.814, 9.599], [-0.119, 0.088, 9.688], [-4.156, 2.724, 11.057], [-3.648, 5.361, 11.059], [1.969, 4.181, 11.217], [-1.569, 3.543, 11.235], [-6.594, 4.865, 11.332], [0.699, 2.741, 13.188], [-4.114, 7.584, 13.204], [-2.495, 1.944, 13.256], [-1.712, 5.185, 13.29], [-4.947, 4.349, 13.285], [-0.654, 1.399, 14.383], [-5.485, 6.227, 14.379], [0.141, 4.623, 14.381], [-3.038, 3.828, 14.411], [-2.274, 7.046, 14.419], [2.031, 4.082, 15.835], [-6.809, 4.898, 15.839], [-1.176, 3.284, 15.848], [-3.598, 5.707, 15.856], [-4.388, 2.485, 15.864], [0.687, 2.75, 17.09], [-4.137, 7.566, 17.088], [-1.72, 5.157, 17.093], [-2.525, 1.944, 17.088], [-4.936, 4.356, 17.094], [-3.057, 3.821, 18.462], [0.154, 4.621, 18.457], [-5.473, 6.227, 18.459], [-2.257, 7.032, 18.463], [-0.65, 1.407, 18.459], [-1.191, 3.279, 19.757], [2.026, 4.083, 19.757], [-3.594, 5.691, 19.766], [-4.401, 2.48, 19.762], [-6.808, 4.887, 19.762], [-4.939, 4.348, 21.079], [-1.722, 5.152, 21.074], [0.682, 2.745, 21.072], [-4.137, 7.557, 21.074], [-2.528, 1.943, 21.067], [-3.069, 3.82, 22.431], [0.149, 4.612, 22.412], [-5.465, 6.222, 22.442], [-2.258, 7.036, 22.44], [-0.647, 1.4, 22.431]]}}, {"contact_face": "(111)", "contact_strains_percent": [-0.1, -3.9], "area_angstrom2": 80.6, "formula": "C45Al19As40Ga17Hf54", "electron_barrier_eV": 0.55, "hole_barrier_eV": 1.18, "interface_energy_J_per_m2": 0.89, "k_mesh": [6, 2, 1], "largest_force_eV_per_angstrom": 0.047, "relaxation_settled": true, "thickest_mixed_layer_angstrom": 0.0, "contact_atoms": 99, "contact_atoms_over_3.6_angstrom_from_the_semiconductors": 73, "structure_from_the_learned_potential": {"lattice_angstrom": [[4.015, 4.015, 0.0], [-12.044, 8.029, 0.0], [-5.357, 2.301, 37.225]], "species": ["Hf", "Hf", "Hf", "Hf", "Hf", "Hf", "Hf", "Hf", "Hf", "C", "C", "C", "C", "C", "C", "C", "C", "C", "Hf", "Hf", "Hf", "Hf", "Hf", "Hf", "Hf", "Hf", "Hf", "As", "As", "As", "As", "As", "Al", "Al", "Al", "Al", "Al", "As", "As", "As", "As", "As", "Ga", "Ga", "Ga", "Ga", "Ga", "As", "As", "As", "As", "As", "Al", "Al", "Al", "Al", "Al", "As", "As", "As", "As", "As", "Ga", "Ga", "Ga", "Ga", "Ga", "As", "As", "As", "As", "As", "Al", "Al", "Al", "Al", "Al", "As", "As", "As", "As", "As", "Ga", "Ga", "Ga", "Ga", "Ga", "As", "As", "As", "As", "As", "Al", "Al", "Al", "Al", "Ga", "Ga", "As", "As", "As", "As", "As", "Hf", "Hf", "Hf", "Hf", "Hf", "Hf", "Hf", "Hf", "Hf", "C", "C", "C", "C", "C", "C", "C", "C", "C", "Hf", "Hf", "Hf", "Hf", "Hf", "Hf", "Hf", "Hf", "Hf", "C", "C", "C", "C", "C", "C", "C", "C", "C", "Hf", "Hf", "Hf", "Hf", "Hf", "Hf", "Hf", "Hf", "Hf", "C", "C", "C", "C", "C", "C", "C", "C", "C", "Hf", "Hf", "Hf", "Hf", "Hf", "Hf", "Hf", "Hf", "Hf", "C", "C", "C", "C", "C", "C", "C", "C", "C"], "cartesian_positions_angstrom": [[-7.199, 8.664, -16.076], [-0.516, 1.961, -16.071], [-8.101, 5.53, -16.072], [0.375, 5.091, -16.064], [2.617, 2.859, -16.07], [-4.97, 6.42, -16.065], [-10.321, 7.766, -16.066], [-2.736, 4.199, -16.051], [-1.846, 7.324, -16.05], [-5.456, 8.206, -14.669], [2.151, 4.611, -14.666], [-0.986, 3.761, -14.627], [-6.302, 5.065, -14.618], [-8.548, 7.327, -14.619], [1.29, 1.515, -14.612], [-7.631, 10.449, -14.588], [-3.177, 5.994, -14.569], [-4.06, 2.861, -14.566], [-6.745, 6.867, -13.482], [0.806, 3.321, -13.47], [-8.971, 9.094, -13.462], [-3.681, 7.811, -13.423], [-1.405, 5.553, -13.407], [-0.058, 0.195, -13.417], [-2.244, 2.37, -13.41], [-4.493, 4.629, -13.4], [-5.85, 10.002, -13.389], [-10.187, 7.962, -11.381], [-2.277, 4.068, -11.348], [-5.82, 8.099, -11.348], [2.139, 4.125, -11.341], [-2.022, 7.899, -11.337], [2.003, 2.034, -9.999], [-5.981, 6.002, -9.988], [-2.026, 2.057, -9.891], [-6.004, 10.042, -9.87], [-2.018, 5.996, -9.832], [0.016, 2.046, -8.552], [-8.052, 10.02, -8.549], [-7.98, 6.044, -8.541], [-4.042, 6.021, -8.494], [0.003, 6.005, -8.482], [-8.028, 12.051, -7.131], [-4.016, 8.05, -7.095], [-8.026, 8.037, -7.088], [-4.028, 4.013, -7.068], [0.019, 4.007, -7.061], [-10.044, 8.027, -5.69], [-2.018, 8.028, -5.668], [-6.019, 8.038, -5.676], [2.032, 4.015, -5.674], [-2.005, 4.011, -5.671], [-6.022, 10.037, -4.256], [-2.007, 6.022, -4.256], [-6.022, 6.022, -4.256], [-10.037, 10.037, -4.256], [-2.007, 2.007, -4.256], [-8.029, 6.022, -2.844], [0.0, 6.022, -2.844], [-4.015, 6.022, -2.844], [-8.029, 10.037, -2.844], [0.0, 2.007, -2.844], [-8.029, 8.029, -1.422], [-4.015, 4.015, -1.422], [-4.015, 8.029, -1.422], [0.0, 0.0, -1.422], [0.0, 4.015, -1.422], [-10.037, 8.029, 0.0], [-2.007, 8.029, 0.0], [-6.022, 8.029, 0.0], [2.007, 4.015, 0.0], [-2.007, 4.015, 0.0], [-6.022, 10.037, 1.411], [-2.007, 6.022, 1.411], [-6.022, 6.022, 1.411], [-10.037, 10.037, 1.411], [-2.007, 2.007, 1.411], [-8.029, 6.022, 2.822], [0.0, 6.022, 2.822], [-4.015, 6.022, 2.822], [-8.029, 10.037, 2.822], [0.0, 2.007, 2.822], [-8.029, 8.029, 4.245], [-4.015, 4.015, 4.245], [-4.015, 8.029, 4.245], [0.0, 0.0, 4.245], [0.0, 4.015, 4.245], [-10.069, 8.074, 5.768], [-2.036, 7.966, 5.662], [-5.992, 7.91, 5.585], [2.07, 3.978, 5.757], [-2.032, 4.126, 5.596], [-5.841, 9.93, 6.841], [-2.099, 2.104, 6.867], [-6.034, 5.951, 7.0], [-2.072, 6.015, 7.132], [-10.332, 8.806, 8.172], [2.529, 3.44, 8.171], [-0.366, 2.69, 8.44], [-7.595, 9.629, 8.425], [-4.142, 5.722, 8.449], [0.03, 6.128, 8.435], [-8.007, 6.066, 8.446], [-1.925, 1.531, 10.412], [-8.592, 8.203, 10.448], [-5.492, 9.13, 10.467], [-0.997, 4.638, 10.46], [-6.315, 5.984, 10.483], [-7.724, 11.356, 10.494], [-4.147, 3.805, 10.502], [1.201, 2.39, 10.514], [-3.229, 6.937, 10.562], [-6.8, 7.77, 11.641], [-2.355, 3.321, 11.636], [-9.936, 6.869, 11.647], [0.754, 4.213, 11.64], [-9.026, 9.999, 11.668], [-1.437, 6.45, 11.674], [-3.682, 8.718, 11.694], [-0.143, 1.094, 11.678], [-4.54, 5.598, 11.742], [-7.26, 9.564, 13.108], [-8.143, 6.451, 13.113], [0.331, 6.002, 13.105], [-0.573, 2.87, 13.106], [2.553, 3.769, 13.107], [-10.378, 8.669, 13.116], [-2.776, 5.117, 13.128], [-5.018, 7.359, 13.136], [-5.9, 4.237, 13.145], [-4.112, 3.785, 14.424], [-0.988, 4.674, 14.42], [-6.348, 6.022, 14.43], [-3.221, 6.912, 14.43], [-8.584, 8.245, 14.418], [-5.459, 9.145, 14.425], [1.228, 2.437, 14.412], [-7.694, 11.36, 14.412], [-1.89, 1.548, 14.413], [-3.667, 8.702, 15.801], [-4.556, 5.578, 15.801], [-9.916, 6.912, 15.792], [-6.793, 7.808, 15.798], [-0.1, 1.109, 15.788], [-9.023, 10.033, 15.789], [-2.326, 3.342, 15.792], [0.794, 4.232, 15.786], [-1.432, 6.468, 15.796], [-5.891, 4.244, 17.142], [-2.766, 5.135, 17.139], [-8.124, 6.474, 17.143], [-5.0, 7.367, 17.144], [-10.354, 8.701, 17.139], [-7.232, 9.595, 17.141], [-0.536, 2.901, 17.135], [2.585, 3.793, 17.136], [0.357, 6.025, 17.137], [-5.439, 9.161, 18.49], [-6.33, 6.038, 18.488], [-7.668, 11.388, 18.486], [-8.559, 8.266, 18.489], [-1.866, 1.574, 18.481], [1.256, 2.464, 18.48], [-4.097, 3.806, 18.484], [-0.974, 4.698, 18.478], [-3.207, 6.93, 18.485], [-3.651, 8.717, 19.863], [-4.541, 5.593, 19.86], [-9.895, 6.927, 19.865], [-6.776, 7.823, 19.864], [-0.078, 1.13, 19.857], [-8.999, 10.051, 19.864], [-2.312, 3.359, 19.85], [0.813, 4.254, 19.853], [-1.417, 6.484, 19.856]]}, "structure_relaxed_in_r2scan": {"lattice_angstrom": [[4.015, 4.015, 0.0], [-12.044, 8.029, 0.0], [-5.365, 2.317, 37.163]], "species": ["Hf", "Hf", "Hf", "Hf", "Hf", "Hf", "Hf", "Hf", "Hf", "C", "C", "C", "C", "C", "C", "C", "C", "C", "Hf", "Hf", "Hf", "Hf", "Hf", "Hf", "Hf", "Hf", "Hf", "As", "As", "As", "As", "As", "Al", "Al", "Al", "Al", "Al", "As", "As", "As", "As", "As", "Ga", "Ga", "Ga", "Ga", "Ga", "As", "As", "As", "As", "As", "Al", "Al", "Al", "Al", "Al", "As", "As", "As", "As", "As", "Ga", "Ga", "Ga", "Ga", "Ga", "As", "As", "As", "As", "As", "Al", "Al", "Al", "Al", "Al", "As", "As", "As", "As", "As", "Ga", "Ga", "Ga", "Ga", "Ga", "As", "As", "As", "As", "As", "Al", "Al", "Al", "Al", "Ga", "Ga", "As", "As", "As", "As", "As", "Hf", "Hf", "Hf", "Hf", "Hf", "Hf", "Hf", "Hf", "Hf", "C", "C", "C", "C", "C", "C", "C", "C", "C", "Hf", "Hf", "Hf", "Hf", "Hf", "Hf", "Hf", "Hf", "Hf", "C", "C", "C", "C", "C", "C", "C", "C", "C", "Hf", "Hf", "Hf", "Hf", "Hf", "Hf", "Hf", "Hf", "Hf", "C", "C", "C", "C", "C", "C", "C", "C", "C", "Hf", "Hf", "Hf", "Hf", "Hf", "Hf", "Hf", "Hf", "Hf", "C", "C", "C", "C", "C", "C", "C", "C", "C"], "cartesian_positions_angstrom": [[-7.183, 8.652, -16.057], [-0.506, 1.958, -16.047], [-8.085, 5.524, -16.053], [0.391, 5.078, -16.043], [2.622, 2.853, -16.052], [-4.963, 6.419, -16.056], [-10.312, 7.755, -16.047], [-2.729, 4.187, -16.032], [-1.838, 7.311, -16.034], [-5.446, 8.193, -14.64], [2.151, 4.607, -14.628], [-0.968, 3.746, -14.596], [-6.299, 5.053, -14.59], [-8.526, 7.336, -14.581], [1.313, 1.507, -14.581], [-7.604, 10.453, -14.528], [-3.145, 5.991, -14.526], [-4.048, 2.871, -14.517], [-6.711, 6.872, -13.463], [0.835, 3.321, -13.448], [-8.97, 9.086, -13.446], [-3.663, 7.808, -13.416], [-1.393, 5.528, -13.39], [-0.048, 0.204, -13.409], [-2.217, 2.373, -13.388], [-4.503, 4.638, -13.391], [-5.81, 9.988, -13.374], [-10.181, 7.959, -11.355], [-2.282, 4.069, -11.32], [-5.804, 8.111, -11.322], [2.148, 4.129, -11.317], [-1.998, 7.867, -11.31], [1.96, 2.036, -10.022], [-6.014, 5.996, -10.031], [-2.037, 2.065, -9.891], [-6.02, 10.048, -9.862], [-2.023, 5.975, -9.818], [0.001, 2.049, -8.535], [-8.081, 10.022, -8.551], [-7.99, 6.044, -8.534], [-4.068, 6.018, -8.504], [-0.002, 6.001, -8.46], [-8.039, 12.048, -7.137], [-4.028, 8.043, -7.107], [-8.031, 8.039, -7.094], [-4.038, 4.017, -7.074], [0.016, 4.005, -7.053], [-10.05, 8.026, -5.688], [-2.029, 8.028, -5.666], [-6.026, 8.038, -5.673], [2.028, 4.014, -5.664], [-2.014, 4.014, -5.668], [-6.022, 10.037, -4.256], [-2.007, 6.022, -4.256], [-6.022, 6.022, -4.256], [-10.037, 10.037, -4.256], [-2.007, 2.007, -4.256], [-8.029, 6.022, -2.844], [0.0, 6.022, -2.844], [-4.015, 6.022, -2.844], [-8.029, 10.037, -2.844], [0.0, 2.007, -2.844], [-8.029, 8.029, -1.422], [-4.015, 4.015, -1.422], [-4.015, 8.029, -1.422], [0.0, 0.0, -1.422], [0.0, 4.015, -1.422], [-10.037, 8.029, 0.0], [-2.007, 8.029, 0.0], [-6.022, 8.029, 0.0], [2.007, 4.015, 0.0], [-2.007, 4.015, 0.0], [-6.022, 10.037, 1.411], [-2.007, 6.022, 1.411], [-6.022, 6.022, 1.411], [-10.037, 10.037, 1.411], [-2.007, 2.007, 1.411], [-8.029, 6.022, 2.822], [0.0, 6.022, 2.822], [-4.015, 6.022, 2.822], [-8.029, 10.037, 2.822], [0.0, 2.007, 2.822], [-8.029, 8.029, 4.245], [-4.015, 4.015, 4.245], [-4.015, 8.029, 4.245], [0.0, 0.0, 4.245], [0.0, 4.015, 4.245], [-10.055, 8.049, 5.757], [-2.035, 7.97, 5.644], [-5.994, 7.893, 5.574], [2.056, 4.014, 5.742], [-2.036, 4.13, 5.589], [-5.835, 9.903, 6.846], [-2.109, 2.122, 6.9], [-6.03, 5.936, 7.016], [-2.08, 6.028, 7.138], [-10.247, 8.749, 8.199], [2.454, 3.375, 8.161], [-0.463, 2.853, 8.484], [-7.589, 9.593, 8.42], [-4.123, 5.73, 8.448], [-0.014, 6.174, 8.427], [-8.002, 6.015, 8.428], [-1.89, 1.556, 10.4], [-8.569, 8.209, 10.454], [-5.479, 9.145, 10.475], [-0.989, 4.665, 10.475], [-6.319, 5.982, 10.491], [-7.71, 11.373, 10.464], [-4.141, 3.808, 10.526], [1.216, 2.415, 10.487], [-3.223, 6.936, 10.555], [-6.793, 7.78, 11.643], [-2.351, 3.325, 11.638], [-9.932, 6.877, 11.645], [0.766, 4.222, 11.638], [-9.01, 10.014, 11.647], [-1.425, 6.47, 11.678], [-3.674, 8.728, 11.685], [-0.126, 1.115, 11.654], [-4.527, 5.62, 11.729], [-7.248, 9.582, 13.115], [-8.137, 6.464, 13.128], [0.347, 6.009, 13.116], [-0.552, 2.889, 13.11], [2.568, 3.784, 13.108], [-10.368, 8.687, 13.111], [-2.775, 5.126, 13.139], [-5.015, 7.361, 13.136], [-5.9, 4.24, 13.148], [-4.105, 3.796, 14.415], [-0.982, 4.687, 14.409], [-6.341, 6.03, 14.42], [-3.212, 6.923, 14.423], [-8.576, 8.26, 14.4], [-5.446, 9.156, 14.412], [1.24, 2.453, 14.398], [-7.682, 11.374, 14.397], [-1.877, 1.562, 14.393], [-3.664, 8.708, 15.793], [-4.554, 5.584, 15.795], [-9.91, 6.922, 15.785], [-6.787, 7.817, 15.791], [-0.09, 1.12, 15.777], [-9.018, 10.045, 15.777], [-2.32, 3.351, 15.785], [0.802, 4.242, 15.779], [-1.428, 6.474, 15.79], [-5.885, 4.254, 17.124], [-2.759, 5.145, 17.121], [-8.118, 6.487, 17.124], [-4.994, 7.377, 17.124], [-10.343, 8.715, 17.114], [-7.222, 9.606, 17.12], [-0.529, 2.916, 17.113], [2.593, 3.806, 17.113], [0.364, 6.036, 17.119], [-5.437, 9.166, 18.463], [-6.327, 6.045, 18.463], [-7.663, 11.398, 18.456], [-8.557, 8.274, 18.459], [-1.861, 1.583, 18.452], [1.264, 2.476, 18.449], [-4.093, 3.814, 18.459], [-0.971, 4.704, 18.454], [-3.201, 6.938, 18.458], [-3.648, 8.731, 19.836], [-4.536, 5.605, 19.83], [-9.89, 6.942, 19.835], [-6.768, 7.834, 19.837], [-0.071, 1.142, 19.823], [-8.99, 10.063, 19.832], [-2.305, 3.373, 19.824], [0.817, 4.269, 19.828], [-1.41, 6.494, 19.833]]}}], "notes_on_the_results": {"notes": ["in cells 1 and 2 the two interfaces together are rich in the semiconductor's anions, as the search could choose among a face's endings and add atoms; a real contact with fewer to draw on could have another barrier", "the search could add or remove atoms at the chemical potentials given, as if from a reservoir, and the interface energy includes what that gained; had the two crystals been their only source, with pure elements left over or the alloy's proportions shifted, the same cells would give 1.89 J/m², or less if those elements reacted in turn", "along (001) this ordered alloy is a stack of pure planes, and the search tried only three of each face's four endings, so which parent compound's layer meets the contact, and a surplus of up to a plane, may come from that limit or from only a slight preference"]}, "run_times": ["structure search with the learned potential PET-MAD, 3 runs (107 to 175 atoms): 547 to 636 s each on 16 vCPUs (AMD EPYC, Intel Xeon).", "r²SCAN relaxation in our DFT code, 2 runs (107 to 175 atoms): 206 to 344 s each on 16 vCPUs (AMD EPYC).", "r²SCAN single point in our DFT code (107 atoms): 954 s on 16 vCPUs (AMD EPYC).", "r²SCAN single point in our DFT code (175 atoms): 366 s on 16 vCPUs (AMD EPYC)."]}